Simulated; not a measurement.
{"material": "amorphous Hf₆₀La₃₀Si₁₀ oxide", "nominal_atomic_percent": {"Hf": 21.05, "La": 10.53, "O": 64.91, "Si": 3.51}, "how_its_cells_were_made": "The learned potential PET-MAD-S 1.6 cooled 6 melts of about 99 atoms (starting temperature 4100 to 4500 K) at 91 to 99 K/ps, with its pressure corrected to DFT's, to 45% of their starting temperature, and then to 300 K in a few ps. VASP, in r²SCAN+rVV10 without spin, then relaxed each glass's atoms and volume at 0 K. Springs kept the hot anions from pairing. So fast a quench leaves more disorder than a real glass has, and the composition may really crystallise or unmix.", "cell": "Number 3 of 6. One cell's values scatter about the glass's.", "atoms_in_the_cell": {"Hf": 21, "La": 12, "O": 66, "Si": 3}, "structure": {"method": "A learned potential's quench, last relaxed in r²SCAN+rVV10 by our DFT code.", "cubic_cell_side_angstrom": 11.213, "positions_angstrom": {"Hf": [[7.19, 6.24, 4.49], [7.08, 10.83, 0.88], [7.62, 6.93, 7.66], [9.88, 1.04, 5.57], [4.08, 1.05, 9.42], [1.71, 6.99, 9.71], [4.08, 3.08, 6.32], [3.82, 1.15, 1.65], [6.45, 3.79, 9.5], [4.03, 4.42, 0.34], [2.56, 11.15, 4.99], [1.59, 8.12, 4.27], [0.65, 2.51, 0.24], [2.11, 3.96, 8.89], [0.56, 10.35, 10.04], [4.05, 6.19, 3.52], [4.65, 6.39, 8.76], [2.41, 5.81, 6.3], [5.09, 9.45, 3.71], [7.38, 2.97, 6.62], [1.12, 1.32, 7.58]], "La": [[10.71, 8.75, 7.09], [3.41, 8.84, 0.81], [11.09, 6.19, 1.99], [1.69, 3.41, 3.67], [6.93, 6.83, 0.8], [9.28, 1.46, 9.29], [6.69, 10.26, 6.77], [6.39, 2.85, 3.08], [10.46, 4.81, 6.77], [8.7, 9.08, 3.75], [3.37, 9.3, 7.66], [0.01, 10.87, 2.14]], "O": [[8.18, 9.08, 8.25], [3.16, 1.92, 4.92], [3.29, 7.19, 5.24], [5.64, 7.87, 7.8], [10.54, 4.31, 4.2], [5.72, 2.7, 7.83], [0.65, 6.66, 5.82], [7.29, 3.75, 0.22], [1.93, 5.88, 3.34], [8.05, 1.06, 6.82], [0.49, 3.89, 1.67], [7.5, 9.07, 11.05], [1.54, 9.24, 5.95], [1.17, 8.75, 8.88], [4.33, 6.1, 1.48], [5.07, 10.96, 8.4], [4.08, 0.08, 0.02], [1.74, 1.47, 1.76], [10.96, 11.15, 8.21], [4.28, 10.0, 5.5], [2.16, 0.25, 9.43], [1.29, 7.06, 0.38], [5.64, 7.49, 4.08], [5.92, 1.04, 1.82], [3.81, 4.75, 7.64], [0.69, 0.86, 5.57], [3.72, 7.89, 9.97], [3.35, 8.21, 3.03], [6.39, 5.37, 8.16], [3.07, 2.32, 8.08], [6.76, 10.24, 4.41], [2.43, 3.23, 10.87], [4.89, 2.8, 10.4], [4.06, 3.18, 2.02], [10.37, 2.33, 7.0], [0.59, 2.62, 9.24], [1.56, 3.83, 6.62], [10.0, 9.15, 10.1], [2.87, 6.99, 7.84], [8.7, 10.66, 2.0], [10.98, 8.16, 3.32], [5.55, 5.43, 10.48], [9.86, 3.12, 11.07], [5.78, 9.28, 1.74], [3.63, 4.6, 4.97], [7.72, 7.79, 5.76], [7.9, 4.98, 5.98], [8.01, 7.07, 9.76], [5.82, 2.77, 5.33], [1.35, 9.83, 0.56], [10.5, 1.72, 3.54], [9.08, 5.57, 0.75], [9.6, 6.75, 7.58], [7.53, 0.66, 10.5], [3.85, 11.06, 3.1], [1.53, 10.09, 3.59], [2.64, 0.17, 6.97], [8.18, 3.42, 8.49], [0.79, 5.49, 8.69], [8.25, 6.86, 2.98], [5.94, 5.07, 3.43], [8.51, 2.59, 4.71], [8.75, 3.45, 2.3], [10.92, 0.68, 11.12], [9.61, 10.28, 5.52], [3.06, 5.41, 10.02]], "Si": [[9.65, 3.11, 3.62], [8.49, 8.66, 9.82], [8.81, 4.0, 0.69]]}}, "density": {"method": "The volume that VASP's r²SCAN+rVV10 gave after the learned potential's quench.", "known_error": "It was 4% from the measured density (root mean square) in 45 oxide glasses and dense films.", "g_per_cm3": 7.72}, "thermal_conductivity": {"method": "Calculated by the harmonic theory of Allen and Feldman, in r²SCAN+rVV10 without spin, by our plane-wave PAW DFT code. That relaxed the cell's atoms again at its volume, to 0.003 eV/Å, and found its force constants by perturbation theory, at 500 eV and Γ. They were interpolated to 4×4×4 wavevectors, with the long-ranged forces of the Born charges. A mode's diffusivity sums its couplings to the others by the heat flux, and we gave that sum's delta function a Gaussian's standard deviation of 1 meV, which is four spacings of the lower half of the modes. The modes have Bose–Einstein statistics, and the structure is frozen at every temperature. Anharmonicity, the long free paths of sound waves, any electrons' heat and a film's interfaces are left out.", "known_error": "It usually reads low, and it failed its check on films. For about 55 bulk oxide glasses at room temperature, it gave a median 0.8 of the measured value, and 0.65 to 1.1 for eight in ten. About a quarter of those were measured as diffusivities, which we multiplied by our own heat capacities. For 19 oxide and nitride films the median was 0.8 too, but that range was 0.5 to 1.6, and it predicted the changes between one laboratory's films no better than assuming none. In–Zn and In–Ga–Zn oxides read 0.45 to 0.75, and no oxide of Hf or Zr could be checked. Other temperatures are nearly unchecked, and the cold values can be much lower still, as Si₃N₄'s was at 100 K.", "at_300_k_w_per_m_k": 0.735, "along_x_y_and_z_at_300_k_w_per_m_k": [0.713, 0.719, 0.772], "by_temperature_w_per_m_k": {"100 K": 0.394, "150 K": 0.524, "200 K": 0.619, "250 K": 0.687, "300 K": 0.735, "400 K": 0.793, "500 K": 0.826, "600 K": 0.845}}, "dielectric_response": {"method": "Perturbation theory in r²SCAN+rVV10 by our DFT code, on a shifted 2×2×2 mesh, with the ions' part from the harmonic modes at Γ. One soft mode can dominate that part in a cell.", "known_error": "These weren't themselves checked against measurements. In 356 oxide cells both constants were a median 2% above those of a method in VASP, whose static constant erred by about 25% against measured oxides. That one was 1.6 to 1.8 times too high for five of nine films with much La or Zr, and only 0.4 to 0.6 of the four highest measured constants, those of Nb₂O₅, SrTa₂O₆, LaLuO₃ and a bismuth borate.", "electronic_dielectric_constant": 4.1, "static_dielectric_constant": 19.8, "mean_born_charges_e": {"Hf": 4.74, "La": 4.26, "O": -2.44, "Si": 3.36}}, "run_times": ["r²SCAN+rVV10 relaxation, perturbation theory with a field and Allen–Feldman sums in our DFT code (102 atoms): 841 s on 16 vCPUs (AMD EPYC)."]}